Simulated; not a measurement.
{"series": "A molecule breaks one of a surface atom's bonds (the etchant: HF; the proton's relay: HF; the atom's end groups: (NH₂); the atom's bonds to the solid: 3; the kind of bond: an end group's)", "what_changes": "the surface and its site", "about": "These values are gathered from the members' own records, and the series may have further members that aren't given here. A pair of members is compared in the methods that have both. The methods disagree on it if two put it in opposite orders, each by more than any stated margin, and it's otherwise too close to tell if one is within that margin. Signs are counted likewise. A percentage is null where the mean size is within the margin. Agreement between methods doesn't show that they're right.", "quantities": [{"quantity": "the barrier from the lowest earlier minimum on the surface to the saddle, in eV", "methods_and_checks": [{"for": ["Si(100)-(2×1), with one NH₂ and one H on each dimer, and every NH₂ on the same side of the row; site 1; (*Si)₂(*SiH)Si(NH₂); bond to NH₂", "α-cristobalite SiO₂(101) with 4.9 NH₂ per nm²; site 1; (*O)₃Si(NH₂); bond to NH₂", "β-Si₃N₄(10-10) with 4.5 NH₂ and 4.5 NH per nm²; site 1; (*N)₃Si(NH₂); bond to NH₂"], "about": "Plane-wave PAW DFT on slabs in VASP 6.6.1, with no zero-point terms. A learned potential proposed the structures, r²SCAN+rVV10 converged them, and any other method is a single point on those. Where 17 saddles from the same search were set against experiments, mostly for small molecules on silicon and metals, r²SCAN+rVV10's energy from the gas was off by 0.38 eV on average (70% of their mean size), and too low in 16. Against seven measured activation energies of eliminations from silanes, halodisilanes and germanes in the gas, r²SCAN+rVV10 with zero-point terms was off by 0.18 eV on average (8%), and missed our mark on the changes between like reactions (0.28 eV off, or about 100% of their mean size). On those molecules ωB97M-V (7%) and CCSD(T) (5%) met our marks. The highest step of one atom's removal didn't predict the measured activation energies of eight whole etches of Si and SiO₂, and missed our mark. Three of those, all by halogens or their atoms, had a stage for which no path to a stable product was found, and the other five were off by 0.8 eV on average (about 80%). These checks, and any counts of repeated searches, are from calculations in our DFT code, another code. The quickest 26 of 28 steps that were searched afresh in both codes had the same sort of outcome, though in one a search found only a part of the path. Their r²SCAN+rVV10 barriers and other energies differed by a mean 0.018 eV (under 2%), and by at most 0.05 eV but for two reaction energies (0.13 and 0.28 eV), whose searches probably found different products. The other 2 weren't compared. RPBE has no dispersion term, so can put a state that dispersion binds, as it does a large adsorbed molecule, far too high. The methods' agreement is therefore also counted without it. A value “on a cluster” is a hybrid's on the slab, corrected to the named method on a cluster that is cut from it, and so isn't independent of that hybrid's."}, {"for": ["amorphous Si₂N₂O with 1.7 NH₂, 3.4 OH and 3.4 NH per nm²; site 2; (*N)(*O)₂Si(NH₂); bond to NH₂", "amorphous Si₃N₄ with 4.3 NH₂ and 4.3 NH per nm²; site 2; (*N)₂(*NH)Si(NH₂); bond to NH₂", "amorphous Si₃N₄ with 4.3 NH₂ and 4.3 NH per nm²; site 3; (*N)₃Si(NH₂); bond to NH₂"], "about": "Plane-wave PAW DFT on slabs in VASP 6.6.1, with no zero-point terms. A learned potential proposed the structures, r²SCAN+rVV10 converged them, and any other method is a single point on those. Where 17 saddles from the same search were set against experiments, mostly for small molecules on silicon and metals, r²SCAN+rVV10's energy from the gas was off by 0.38 eV on average (70% of their mean size), and too low in 16. Against seven measured activation energies of eliminations from silanes, halodisilanes and germanes in the gas, r²SCAN+rVV10 with zero-point terms was off by 0.18 eV on average (8%), and missed our mark on the changes between like reactions (0.28 eV off, or about 100% of their mean size). On those molecules ωB97M-V (7%) and CCSD(T) (5%) met our marks. The highest step of one atom's removal didn't predict the measured activation energies of eight whole etches of Si and SiO₂, and missed our mark. Three of those, all by halogens or their atoms, had a stage for which no path to a stable product was found, and the other five were off by 0.8 eV on average (about 80%). These checks, and any counts of repeated searches, are from calculations in our DFT code, another code. The quickest 26 of 28 steps that were searched afresh in both codes had the same sort of outcome, though in one a search found only a part of the path. Their r²SCAN+rVV10 barriers and other energies differed by a mean 0.018 eV (under 2%), and by at most 0.05 eV but for two reaction energies (0.13 and 0.28 eV), whose searches probably found different products. The other 2 weren't compared. RPBE has no dispersion term, so can put a state that dispersion binds, as it does a large adsorbed molecule, far too high. The methods' agreement is therefore also counted without it."}], "members": [{"member": "Si(100)-(2×1), with one NH₂ and one H on each dimer, and every NH₂ on the same side of the row; site 1; (*Si)₂(*SiH)Si(NH₂); bond to NH₂", "note": "Only a later part of the step has a saddle."}, {"member": "amorphous Si₂N₂O with 1.7 NH₂, 3.4 OH and 3.4 NH per nm²; site 2; (*N)(*O)₂Si(NH₂); bond to NH₂", "note": "Only a later part of the step has a saddle."}, {"member": "amorphous Si₃N₄ with 4.3 NH₂ and 4.3 NH per nm²; site 2; (*N)₂(*NH)Si(NH₂); bond to NH₂", "note": "No path was found."}, {"member": "amorphous Si₃N₄ with 4.3 NH₂ and 4.3 NH per nm²; site 3; (*N)₃Si(NH₂); bond to NH₂", "note": "Its own record lists a doubt. Its path starts with one bond already parted, for which no saddle was located. In its adsorbed complex a proton is shared or has passed to a base.", "r²SCAN+rVV10": 1.12, "HSE06-D3(BJ)": 1.22, "rev-vdW-DF2": 1.13, "RPBE": 1.2}, {"member": "α-cristobalite SiO₂(101) with 4.9 NH₂ per nm²; site 1; (*O)₃Si(NH₂); bond to NH₂", "note": "Its own record lists a doubt.", "r²SCAN+rVV10": 0.6, "CCSD(T) on a cluster": 0.58, "HSE06-D3(BJ)": 0.69, "rev-vdW-DF2": 0.72, "RPBE": 0.89, "ωB97M-V on a cluster": 0.57}, {"member": "β-Si₃N₄(10-10) with 4.5 NH₂ and 4.5 NH per nm²; site 1; (*N)₃Si(NH₂); bond to NH₂", "note": "Only a part of the step has a saddle. In its adsorbed state a proton is shared or has passed to a base."}], "agreement": {"margin": 0.03, "all methods but RPBE and CCSD(T) on a cluster and ωB97M-V on a cluster": {"on_each_member's_sign": {"agree": 2, "disagree": 0}, "on_each_pair's_order": {"agree": 1, "disagree": 0}}, "all methods": {"on_each_member's_sign": {"agree": 2, "disagree": 0}, "on_each_pair's_order": {"agree": 1, "disagree": 0}}, "HSE06-D3(BJ) against r²SCAN+rVV10": {"on_each_member's_sign": {"agree": 2, "disagree": 0}, "on_each_pair's_order": {"agree": 1, "disagree": 0}, "mean_difference": 0.095, "mean_absolute_difference_as_percent_of_the_mean_size": 11.0, "mean_absolute_difference_in_changes_between_members_as_percent_of_their_mean_size": 1.9}, "rev-vdW-DF2 against r²SCAN+rVV10": {"on_each_member's_sign": {"agree": 2, "disagree": 0}, "on_each_pair's_order": {"agree": 1, "disagree": 0}, "mean_difference": 0.065, "mean_absolute_difference_as_percent_of_the_mean_size": 7.6, "mean_absolute_difference_in_changes_between_members_as_percent_of_their_mean_size": 21.2}, "RPBE against r²SCAN+rVV10": {"on_each_member's_sign": {"agree": 2, "disagree": 0}, "on_each_pair's_order": {"agree": 1, "disagree": 0}, "mean_difference": 0.185, "mean_absolute_difference_as_percent_of_the_mean_size": 21.5, "mean_absolute_difference_in_changes_between_members_as_percent_of_their_mean_size": 40.4}}}, {"quantity": "the largest rise on the whole way from the reactants to the products, any desorption included, in eV", "methods_and_checks": [{"for": ["Si(100)-(2×1), with one NH₂ and one H on each dimer, and every NH₂ on the same side of the row; site 1; (*Si)₂(*SiH)Si(NH₂); bond to NH₂", "α-cristobalite SiO₂(101) with 4.9 NH₂ per nm²; site 1; (*O)₃Si(NH₂); bond to NH₂", "β-Si₃N₄(10-10) with 4.5 NH₂ and 4.5 NH per nm²; site 1; (*N)₃Si(NH₂); bond to NH₂"], "about": "Plane-wave PAW DFT on slabs in VASP 6.6.1, with no zero-point terms. A learned potential proposed the structures, r²SCAN+rVV10 converged them, and any other method is a single point on those. Where 17 saddles from the same search were set against experiments, mostly for small molecules on silicon and metals, r²SCAN+rVV10's energy from the gas was off by 0.38 eV on average (70% of their mean size), and too low in 16. Against seven measured activation energies of eliminations from silanes, halodisilanes and germanes in the gas, r²SCAN+rVV10 with zero-point terms was off by 0.18 eV on average (8%), and missed our mark on the changes between like reactions (0.28 eV off, or about 100% of their mean size). On those molecules ωB97M-V (7%) and CCSD(T) (5%) met our marks. The highest step of one atom's removal didn't predict the measured activation energies of eight whole etches of Si and SiO₂, and missed our mark. Three of those, all by halogens or their atoms, had a stage for which no path to a stable product was found, and the other five were off by 0.8 eV on average (about 80%). These checks, and any counts of repeated searches, are from calculations in our DFT code, another code. The quickest 26 of 28 steps that were searched afresh in both codes had the same sort of outcome, though in one a search found only a part of the path. Their r²SCAN+rVV10 barriers and other energies differed by a mean 0.018 eV (under 2%), and by at most 0.05 eV but for two reaction energies (0.13 and 0.28 eV), whose searches probably found different products. The other 2 weren't compared. RPBE has no dispersion term, so can put a state that dispersion binds, as it does a large adsorbed molecule, far too high. The methods' agreement is therefore also counted without it. A value “on a cluster” is a hybrid's on the slab, corrected to the named method on a cluster that is cut from it, and so isn't independent of that hybrid's."}, {"for": ["amorphous Si₂N₂O with 1.7 NH₂, 3.4 OH and 3.4 NH per nm²; site 2; (*N)(*O)₂Si(NH₂); bond to NH₂", "amorphous Si₃N₄ with 4.3 NH₂ and 4.3 NH per nm²; site 2; (*N)₂(*NH)Si(NH₂); bond to NH₂", "amorphous Si₃N₄ with 4.3 NH₂ and 4.3 NH per nm²; site 3; (*N)₃Si(NH₂); bond to NH₂"], "about": "Plane-wave PAW DFT on slabs in VASP 6.6.1, with no zero-point terms. A learned potential proposed the structures, r²SCAN+rVV10 converged them, and any other method is a single point on those. Where 17 saddles from the same search were set against experiments, mostly for small molecules on silicon and metals, r²SCAN+rVV10's energy from the gas was off by 0.38 eV on average (70% of their mean size), and too low in 16. Against seven measured activation energies of eliminations from silanes, halodisilanes and germanes in the gas, r²SCAN+rVV10 with zero-point terms was off by 0.18 eV on average (8%), and missed our mark on the changes between like reactions (0.28 eV off, or about 100% of their mean size). On those molecules ωB97M-V (7%) and CCSD(T) (5%) met our marks. The highest step of one atom's removal didn't predict the measured activation energies of eight whole etches of Si and SiO₂, and missed our mark. Three of those, all by halogens or their atoms, had a stage for which no path to a stable product was found, and the other five were off by 0.8 eV on average (about 80%). These checks, and any counts of repeated searches, are from calculations in our DFT code, another code. The quickest 26 of 28 steps that were searched afresh in both codes had the same sort of outcome, though in one a search found only a part of the path. Their r²SCAN+rVV10 barriers and other energies differed by a mean 0.018 eV (under 2%), and by at most 0.05 eV but for two reaction energies (0.13 and 0.28 eV), whose searches probably found different products. The other 2 weren't compared. RPBE has no dispersion term, so can put a state that dispersion binds, as it does a large adsorbed molecule, far too high. The methods' agreement is therefore also counted without it."}], "members": [{"member": "Si(100)-(2×1), with one NH₂ and one H on each dimer, and every NH₂ on the same side of the row; site 1; (*Si)₂(*SiH)Si(NH₂); bond to NH₂", "note": "Only a later part of the step has a saddle."}, {"member": "amorphous Si₂N₂O with 1.7 NH₂, 3.4 OH and 3.4 NH per nm²; site 2; (*N)(*O)₂Si(NH₂); bond to NH₂", "note": "Only a later part of the step has a saddle."}, {"member": "amorphous Si₃N₄ with 4.3 NH₂ and 4.3 NH per nm²; site 2; (*N)₂(*NH)Si(NH₂); bond to NH₂", "note": "No path was found."}, {"member": "amorphous Si₃N₄ with 4.3 NH₂ and 4.3 NH per nm²; site 3; (*N)₃Si(NH₂); bond to NH₂", "note": "Its own record lists a doubt. Its path starts with one bond already parted, for which no saddle was located. In its adsorbed complex a proton is shared or has passed to a base.", "r²SCAN+rVV10": 1.12, "HSE06-D3(BJ)": 1.22, "rev-vdW-DF2": 1.13, "RPBE": 1.2}, {"member": "α-cristobalite SiO₂(101) with 4.9 NH₂ per nm²; site 1; (*O)₃Si(NH₂); bond to NH₂", "note": "Its own record lists a doubt. It includes the relay's own desorption.", "r²SCAN+rVV10": 0.89, "CCSD(T) on a cluster": 0.77, "HSE06-D3(BJ)": 0.8, "rev-vdW-DF2": 0.82, "RPBE": 0.89, "ωB97M-V on a cluster": 0.79}, {"member": "β-Si₃N₄(10-10) with 4.5 NH₂ and 4.5 NH per nm²; site 1; (*N)₃Si(NH₂); bond to NH₂", "note": "Only a part of the step has a saddle. In its adsorbed state a proton is shared or has passed to a base."}], "agreement": {"margin": 0.03, "all methods but RPBE and CCSD(T) on a cluster and ωB97M-V on a cluster": {"on_each_member's_sign": {"agree": 2, "disagree": 0}, "on_each_pair's_order": {"agree": 1, "disagree": 0}}, "all methods": {"on_each_member's_sign": {"agree": 2, "disagree": 0}, "on_each_pair's_order": {"agree": 1, "disagree": 0}}, "HSE06-D3(BJ) against r²SCAN+rVV10": {"on_each_member's_sign": {"agree": 2, "disagree": 0}, "on_each_pair's_order": {"agree": 1, "disagree": 0}, "mean_difference": 0.005, "mean_absolute_difference_as_percent_of_the_mean_size": 9.5, "mean_absolute_difference_in_changes_between_members_as_percent_of_their_mean_size": 82.6}, "rev-vdW-DF2 against r²SCAN+rVV10": {"on_each_member's_sign": {"agree": 2, "disagree": 0}, "on_each_pair's_order": {"agree": 1, "disagree": 0}, "mean_difference": -0.03, "mean_absolute_difference_as_percent_of_the_mean_size": 4.0, "mean_absolute_difference_in_changes_between_members_as_percent_of_their_mean_size": 34.8}, "RPBE against r²SCAN+rVV10": {"on_each_member's_sign": {"agree": 2, "disagree": 0}, "on_each_pair's_order": {"agree": 1, "disagree": 0}, "mean_difference": 0.04, "mean_absolute_difference_as_percent_of_the_mean_size": 4.0, "mean_absolute_difference_in_changes_between_members_as_percent_of_their_mean_size": 34.8}}}, {"quantity": "the saddle's energy from the gas, in eV", "methods_and_checks": [{"for": ["Si(100)-(2×1), with one NH₂ and one H on each dimer, and every NH₂ on the same side of the row; site 1; (*Si)₂(*SiH)Si(NH₂); bond to NH₂", "α-cristobalite SiO₂(101) with 4.9 NH₂ per nm²; site 1; (*O)₃Si(NH₂); bond to NH₂", "β-Si₃N₄(10-10) with 4.5 NH₂ and 4.5 NH per nm²; site 1; (*N)₃Si(NH₂); bond to NH₂"], "about": "Plane-wave PAW DFT on slabs in VASP 6.6.1, with no zero-point terms. A learned potential proposed the structures, r²SCAN+rVV10 converged them, and any other method is a single point on those. Where 17 saddles from the same search were set against experiments, mostly for small molecules on silicon and metals, r²SCAN+rVV10's energy from the gas was off by 0.38 eV on average (70% of their mean size), and too low in 16. Against seven measured activation energies of eliminations from silanes, halodisilanes and germanes in the gas, r²SCAN+rVV10 with zero-point terms was off by 0.18 eV on average (8%), and missed our mark on the changes between like reactions (0.28 eV off, or about 100% of their mean size). On those molecules ωB97M-V (7%) and CCSD(T) (5%) met our marks. The highest step of one atom's removal didn't predict the measured activation energies of eight whole etches of Si and SiO₂, and missed our mark. Three of those, all by halogens or their atoms, had a stage for which no path to a stable product was found, and the other five were off by 0.8 eV on average (about 80%). These checks, and any counts of repeated searches, are from calculations in our DFT code, another code. The quickest 26 of 28 steps that were searched afresh in both codes had the same sort of outcome, though in one a search found only a part of the path. Their r²SCAN+rVV10 barriers and other energies differed by a mean 0.018 eV (under 2%), and by at most 0.05 eV but for two reaction energies (0.13 and 0.28 eV), whose searches probably found different products. The other 2 weren't compared. RPBE has no dispersion term, so can put a state that dispersion binds, as it does a large adsorbed molecule, far too high. The methods' agreement is therefore also counted without it. A value “on a cluster” is a hybrid's on the slab, corrected to the named method on a cluster that is cut from it, and so isn't independent of that hybrid's."}, {"for": ["amorphous Si₂N₂O with 1.7 NH₂, 3.4 OH and 3.4 NH per nm²; site 2; (*N)(*O)₂Si(NH₂); bond to NH₂", "amorphous Si₃N₄ with 4.3 NH₂ and 4.3 NH per nm²; site 2; (*N)₂(*NH)Si(NH₂); bond to NH₂", "amorphous Si₃N₄ with 4.3 NH₂ and 4.3 NH per nm²; site 3; (*N)₃Si(NH₂); bond to NH₂"], "about": "Plane-wave PAW DFT on slabs in VASP 6.6.1, with no zero-point terms. A learned potential proposed the structures, r²SCAN+rVV10 converged them, and any other method is a single point on those. Where 17 saddles from the same search were set against experiments, mostly for small molecules on silicon and metals, r²SCAN+rVV10's energy from the gas was off by 0.38 eV on average (70% of their mean size), and too low in 16. Against seven measured activation energies of eliminations from silanes, halodisilanes and germanes in the gas, r²SCAN+rVV10 with zero-point terms was off by 0.18 eV on average (8%), and missed our mark on the changes between like reactions (0.28 eV off, or about 100% of their mean size). On those molecules ωB97M-V (7%) and CCSD(T) (5%) met our marks. The highest step of one atom's removal didn't predict the measured activation energies of eight whole etches of Si and SiO₂, and missed our mark. Three of those, all by halogens or their atoms, had a stage for which no path to a stable product was found, and the other five were off by 0.8 eV on average (about 80%). These checks, and any counts of repeated searches, are from calculations in our DFT code, another code. The quickest 26 of 28 steps that were searched afresh in both codes had the same sort of outcome, though in one a search found only a part of the path. Their r²SCAN+rVV10 barriers and other energies differed by a mean 0.018 eV (under 2%), and by at most 0.05 eV but for two reaction energies (0.13 and 0.28 eV), whose searches probably found different products. The other 2 weren't compared. RPBE has no dispersion term, so can put a state that dispersion binds, as it does a large adsorbed molecule, far too high. The methods' agreement is therefore also counted without it."}], "members": [{"member": "Si(100)-(2×1), with one NH₂ and one H on each dimer, and every NH₂ on the same side of the row; site 1; (*Si)₂(*SiH)Si(NH₂); bond to NH₂", "note": "Only a later part of the step has a saddle."}, {"member": "amorphous Si₂N₂O with 1.7 NH₂, 3.4 OH and 3.4 NH per nm²; site 2; (*N)(*O)₂Si(NH₂); bond to NH₂", "note": "Only a later part of the step has a saddle."}, {"member": "amorphous Si₃N₄ with 4.3 NH₂ and 4.3 NH per nm²; site 2; (*N)₂(*NH)Si(NH₂); bond to NH₂", "note": "No path was found."}, {"member": "amorphous Si₃N₄ with 4.3 NH₂ and 4.3 NH per nm²; site 3; (*N)₃Si(NH₂); bond to NH₂", "note": "Its own record lists a doubt. Its path starts with one bond already parted, for which no saddle was located. In its adsorbed complex a proton is shared or has passed to a base.", "r²SCAN+rVV10": -0.81, "HSE06-D3(BJ)": -0.56, "rev-vdW-DF2": -0.71, "RPBE": 0.04}, {"member": "α-cristobalite SiO₂(101) with 4.9 NH₂ per nm²; site 1; (*O)₃Si(NH₂); bond to NH₂", "note": "Its own record lists a doubt.", "r²SCAN+rVV10": -0.93, "CCSD(T) on a cluster": -0.7, "HSE06-D3(BJ)": -0.71, "rev-vdW-DF2": -0.67, "RPBE": 0.03, "ωB97M-V on a cluster": -0.76}, {"member": "β-Si₃N₄(10-10) with 4.5 NH₂ and 4.5 NH per nm²; site 1; (*N)₃Si(NH₂); bond to NH₂", "note": "Only a part of the step has a saddle. In its adsorbed state a proton is shared or has passed to a base."}], "agreement": {"margin": 0.03, "all methods but RPBE and CCSD(T) on a cluster and ωB97M-V on a cluster": {"on_each_member's_sign": {"agree": 2, "disagree": 0}, "on_each_pair's_order": {"agree": 0, "disagree": 1}}, "all methods": {"on_each_member's_sign": {"agree": 0, "disagree": 1, "too_close_to_tell": 1}, "on_each_pair's_order": {"agree": 0, "disagree": 1}}, "HSE06-D3(BJ) against r²SCAN+rVV10": {"on_each_member's_sign": {"agree": 2, "disagree": 0}, "on_each_pair's_order": {"agree": 1, "disagree": 0}, "mean_difference": 0.235, "mean_absolute_difference_as_percent_of_the_mean_size": 27.0, "mean_absolute_difference_in_changes_between_members_as_percent_of_their_mean_size": 25.0}, "rev-vdW-DF2 against r²SCAN+rVV10": {"on_each_member's_sign": {"agree": 2, "disagree": 0}, "on_each_pair's_order": {"agree": 0, "disagree": 1}, "mean_difference": 0.18, "mean_absolute_difference_as_percent_of_the_mean_size": 20.7, "mean_absolute_difference_in_changes_between_members_as_percent_of_their_mean_size": 133.3}, "RPBE against r²SCAN+rVV10": {"on_each_member's_sign": {"agree": 0, "disagree": 1, "too_close_to_tell": 1}, "on_each_pair's_order": {"agree": 0, "disagree": 0, "too_close_to_tell": 1}, "mean_difference": 0.905, "mean_absolute_difference_as_percent_of_the_mean_size": 104.0, "mean_absolute_difference_in_changes_between_members_as_percent_of_their_mean_size": 91.7}}}, {"quantity": "the adsorption energy, in eV", "methods_and_checks": [{"for": ["Si(100)-(2×1), with one NH₂ and one H on each dimer, and every NH₂ on the same side of the row; site 1; (*Si)₂(*SiH)Si(NH₂); bond to NH₂", "α-cristobalite SiO₂(101) with 4.9 NH₂ per nm²; site 1; (*O)₃Si(NH₂); bond to NH₂", "β-Si₃N₄(10-10) with 4.5 NH₂ and 4.5 NH per nm²; site 1; (*N)₃Si(NH₂); bond to NH₂"], "about": "Plane-wave PAW DFT on slabs in VASP 6.6.1, with no zero-point terms. A learned potential proposed the structures, r²SCAN+rVV10 converged them, and any other method is a single point on those. Where 17 saddles from the same search were set against experiments, mostly for small molecules on silicon and metals, r²SCAN+rVV10's energy from the gas was off by 0.38 eV on average (70% of their mean size), and too low in 16. Against seven measured activation energies of eliminations from silanes, halodisilanes and germanes in the gas, r²SCAN+rVV10 with zero-point terms was off by 0.18 eV on average (8%), and missed our mark on the changes between like reactions (0.28 eV off, or about 100% of their mean size). On those molecules ωB97M-V (7%) and CCSD(T) (5%) met our marks. The highest step of one atom's removal didn't predict the measured activation energies of eight whole etches of Si and SiO₂, and missed our mark. Three of those, all by halogens or their atoms, had a stage for which no path to a stable product was found, and the other five were off by 0.8 eV on average (about 80%). These checks, and any counts of repeated searches, are from calculations in our DFT code, another code. The quickest 26 of 28 steps that were searched afresh in both codes had the same sort of outcome, though in one a search found only a part of the path. Their r²SCAN+rVV10 barriers and other energies differed by a mean 0.018 eV (under 2%), and by at most 0.05 eV but for two reaction energies (0.13 and 0.28 eV), whose searches probably found different products. The other 2 weren't compared. RPBE has no dispersion term, so can put a state that dispersion binds, as it does a large adsorbed molecule, far too high. The methods' agreement is therefore also counted without it. A value “on a cluster” is a hybrid's on the slab, corrected to the named method on a cluster that is cut from it, and so isn't independent of that hybrid's."}, {"for": ["amorphous Si₂N₂O with 1.7 NH₂, 3.4 OH and 3.4 NH per nm²; site 2; (*N)(*O)₂Si(NH₂); bond to NH₂", "amorphous Si₃N₄ with 4.3 NH₂ and 4.3 NH per nm²; site 3; (*N)₃Si(NH₂); bond to NH₂"], "about": "Plane-wave PAW DFT on slabs in VASP 6.6.1, with no zero-point terms. A learned potential proposed the structures, r²SCAN+rVV10 converged them, and any other method is a single point on those. Where 17 saddles from the same search were set against experiments, mostly for small molecules on silicon and metals, r²SCAN+rVV10's energy from the gas was off by 0.38 eV on average (70% of their mean size), and too low in 16. Against seven measured activation energies of eliminations from silanes, halodisilanes and germanes in the gas, r²SCAN+rVV10 with zero-point terms was off by 0.18 eV on average (8%), and missed our mark on the changes between like reactions (0.28 eV off, or about 100% of their mean size). On those molecules ωB97M-V (7%) and CCSD(T) (5%) met our marks. The highest step of one atom's removal didn't predict the measured activation energies of eight whole etches of Si and SiO₂, and missed our mark. Three of those, all by halogens or their atoms, had a stage for which no path to a stable product was found, and the other five were off by 0.8 eV on average (about 80%). These checks, and any counts of repeated searches, are from calculations in our DFT code, another code. The quickest 26 of 28 steps that were searched afresh in both codes had the same sort of outcome, though in one a search found only a part of the path. Their r²SCAN+rVV10 barriers and other energies differed by a mean 0.018 eV (under 2%), and by at most 0.05 eV but for two reaction energies (0.13 and 0.28 eV), whose searches probably found different products. The other 2 weren't compared. RPBE has no dispersion term, so can put a state that dispersion binds, as it does a large adsorbed molecule, far too high. The methods' agreement is therefore also counted without it."}], "members": [{"member": "Si(100)-(2×1), with one NH₂ and one H on each dimer, and every NH₂ on the same side of the row; site 1; (*Si)₂(*SiH)Si(NH₂); bond to NH₂", "note": "Its own record lists a doubt. Its path starts with one bond already parted, for which no saddle was located.", "r²SCAN+rVV10": -1.7, "CCSD(T) on a cluster": -1.43, "HSE06-D3(BJ)": -1.55, "rev-vdW-DF2": -1.64, "RPBE": -0.94, "ωB97M-V on a cluster": -1.52}, {"member": "amorphous Si₂N₂O with 1.7 NH₂, 3.4 OH and 3.4 NH per nm²; site 2; (*N)(*O)₂Si(NH₂); bond to NH₂", "note": "Its own record lists a doubt. Its path starts with one bond already parted, for which no saddle was located.", "r²SCAN+rVV10": -1.82, "HSE06-D3(BJ)": -1.64, "rev-vdW-DF2": -1.72, "RPBE": -1.01}, {"member": "amorphous Si₃N₄ with 4.3 NH₂ and 4.3 NH per nm²; site 3; (*N)₃Si(NH₂); bond to NH₂", "note": "Its own record lists a doubt. Its path starts with one bond already parted, for which no saddle was located. In its adsorbed complex a proton is shared or has passed to a base.", "r²SCAN+rVV10": -1.93, "HSE06-D3(BJ)": -1.78, "rev-vdW-DF2": -1.84, "RPBE": -1.16}, {"member": "α-cristobalite SiO₂(101) with 4.9 NH₂ per nm²; site 1; (*O)₃Si(NH₂); bond to NH₂", "note": "Its own record lists a doubt.", "r²SCAN+rVV10": -1.53, "CCSD(T) on a cluster": -1.28, "HSE06-D3(BJ)": -1.4, "rev-vdW-DF2": -1.39, "RPBE": -0.87, "ωB97M-V on a cluster": -1.33}, {"member": "β-Si₃N₄(10-10) with 4.5 NH₂ and 4.5 NH per nm²; site 1; (*N)₃Si(NH₂); bond to NH₂", "note": "Its own record lists a doubt. Its path starts with one bond already parted, for which no saddle was located. In its adsorbed state a proton is shared or has passed to a base.", "r²SCAN+rVV10": -1.98, "CCSD(T) on a cluster": -1.61, "HSE06-D3(BJ)": -1.85, "rev-vdW-DF2": -1.92, "RPBE": -1.27, "ωB97M-V on a cluster": -1.74}], "agreement": {"margin": 0.03, "all methods but CCSD(T) on a cluster and RPBE and ωB97M-V on a cluster": {"on_each_member's_sign": {"agree": 5, "disagree": 0}, "on_each_pair's_order": {"agree": 10, "disagree": 0}}, "all methods": {"on_each_member's_sign": {"agree": 5, "disagree": 0}, "on_each_pair's_order": {"agree": 10, "disagree": 0}}, "HSE06-D3(BJ) against r²SCAN+rVV10": {"on_each_member's_sign": {"agree": 5, "disagree": 0}, "on_each_pair's_order": {"agree": 10, "disagree": 0}, "mean_difference": 0.148, "mean_absolute_difference_as_percent_of_the_mean_size": 8.3, "mean_absolute_difference_in_changes_between_members_as_percent_of_their_mean_size": 10.6}, "rev-vdW-DF2 against r²SCAN+rVV10": {"on_each_member's_sign": {"agree": 5, "disagree": 0}, "on_each_pair's_order": {"agree": 10, "disagree": 0}, "mean_difference": 0.09, "mean_absolute_difference_as_percent_of_the_mean_size": 5.0, "mean_absolute_difference_in_changes_between_members_as_percent_of_their_mean_size": 17.7}, "RPBE against r²SCAN+rVV10": {"on_each_member's_sign": {"agree": 5, "disagree": 0}, "on_each_pair's_order": {"agree": 10, "disagree": 0}, "mean_difference": 0.742, "mean_absolute_difference_as_percent_of_the_mean_size": 41.4, "mean_absolute_difference_in_changes_between_members_as_percent_of_their_mean_size": 31.9}, "CCSD(T) on a cluster against r²SCAN+rVV10": {"on_each_member's_sign": {"agree": 3, "disagree": 0}, "on_each_pair's_order": {"agree": 3, "disagree": 0}, "mean_difference": 0.297, "mean_absolute_difference_as_percent_of_the_mean_size": 17.1, "mean_absolute_difference_in_changes_between_members_as_percent_of_their_mean_size": 26.7}, "ωB97M-V on a cluster against r²SCAN+rVV10": {"on_each_member's_sign": {"agree": 3, "disagree": 0}, "on_each_pair's_order": {"agree": 3, "disagree": 0}, "mean_difference": 0.207, "mean_absolute_difference_as_percent_of_the_mean_size": 11.9, "mean_absolute_difference_in_changes_between_members_as_percent_of_their_mean_size": 13.3}}}, {"quantity": "the reaction energy, in eV", "methods_and_checks": [{"for": ["Si(100)-(2×1), with one NH₂ and one H on each dimer, and every NH₂ on the same side of the row; site 1; (*Si)₂(*SiH)Si(NH₂); bond to NH₂", "α-cristobalite SiO₂(101) with 4.9 NH₂ per nm²; site 1; (*O)₃Si(NH₂); bond to NH₂", "β-Si₃N₄(10-10) with 4.5 NH₂ and 4.5 NH per nm²; site 1; (*N)₃Si(NH₂); bond to NH₂"], "about": "Plane-wave PAW DFT on slabs in VASP 6.6.1, with no zero-point terms. A learned potential proposed the structures, r²SCAN+rVV10 converged them, and any other method is a single point on those. Where 17 saddles from the same search were set against experiments, mostly for small molecules on silicon and metals, r²SCAN+rVV10's energy from the gas was off by 0.38 eV on average (70% of their mean size), and too low in 16. Against seven measured activation energies of eliminations from silanes, halodisilanes and germanes in the gas, r²SCAN+rVV10 with zero-point terms was off by 0.18 eV on average (8%), and missed our mark on the changes between like reactions (0.28 eV off, or about 100% of their mean size). On those molecules ωB97M-V (7%) and CCSD(T) (5%) met our marks. The highest step of one atom's removal didn't predict the measured activation energies of eight whole etches of Si and SiO₂, and missed our mark. Three of those, all by halogens or their atoms, had a stage for which no path to a stable product was found, and the other five were off by 0.8 eV on average (about 80%). These checks, and any counts of repeated searches, are from calculations in our DFT code, another code. The quickest 26 of 28 steps that were searched afresh in both codes had the same sort of outcome, though in one a search found only a part of the path. Their r²SCAN+rVV10 barriers and other energies differed by a mean 0.018 eV (under 2%), and by at most 0.05 eV but for two reaction energies (0.13 and 0.28 eV), whose searches probably found different products. The other 2 weren't compared. RPBE has no dispersion term, so can put a state that dispersion binds, as it does a large adsorbed molecule, far too high. The methods' agreement is therefore also counted without it. A value “on a cluster” is a hybrid's on the slab, corrected to the named method on a cluster that is cut from it, and so isn't independent of that hybrid's."}, {"for": ["amorphous Si₂N₂O with 1.7 NH₂, 3.4 OH and 3.4 NH per nm²; site 2; (*N)(*O)₂Si(NH₂); bond to NH₂", "amorphous Si₃N₄ with 4.3 NH₂ and 4.3 NH per nm²; site 2; (*N)₂(*NH)Si(NH₂); bond to NH₂", "amorphous Si₃N₄ with 4.3 NH₂ and 4.3 NH per nm²; site 3; (*N)₃Si(NH₂); bond to NH₂"], "about": "Plane-wave PAW DFT on slabs in VASP 6.6.1, with no zero-point terms. A learned potential proposed the structures, r²SCAN+rVV10 converged them, and any other method is a single point on those. Where 17 saddles from the same search were set against experiments, mostly for small molecules on silicon and metals, r²SCAN+rVV10's energy from the gas was off by 0.38 eV on average (70% of their mean size), and too low in 16. Against seven measured activation energies of eliminations from silanes, halodisilanes and germanes in the gas, r²SCAN+rVV10 with zero-point terms was off by 0.18 eV on average (8%), and missed our mark on the changes between like reactions (0.28 eV off, or about 100% of their mean size). On those molecules ωB97M-V (7%) and CCSD(T) (5%) met our marks. The highest step of one atom's removal didn't predict the measured activation energies of eight whole etches of Si and SiO₂, and missed our mark. Three of those, all by halogens or their atoms, had a stage for which no path to a stable product was found, and the other five were off by 0.8 eV on average (about 80%). These checks, and any counts of repeated searches, are from calculations in our DFT code, another code. The quickest 26 of 28 steps that were searched afresh in both codes had the same sort of outcome, though in one a search found only a part of the path. Their r²SCAN+rVV10 barriers and other energies differed by a mean 0.018 eV (under 2%), and by at most 0.05 eV but for two reaction energies (0.13 and 0.28 eV), whose searches probably found different products. The other 2 weren't compared. RPBE has no dispersion term, so can put a state that dispersion binds, as it does a large adsorbed molecule, far too high. The methods' agreement is therefore also counted without it."}], "members": [{"member": "Si(100)-(2×1), with one NH₂ and one H on each dimer, and every NH₂ on the same side of the row; site 1; (*Si)₂(*SiH)Si(NH₂); bond to NH₂", "note": "Its own record lists a doubt.", "r²SCAN+rVV10": -0.84, "CCSD(T) on a cluster": -0.79, "HSE06-D3(BJ)": -0.74, "rev-vdW-DF2": -0.79, "RPBE": -0.91, "ωB97M-V on a cluster": -0.81}, {"member": "amorphous Si₂N₂O with 1.7 NH₂, 3.4 OH and 3.4 NH per nm²; site 2; (*N)(*O)₂Si(NH₂); bond to NH₂", "note": "Its own record lists a doubt.", "r²SCAN+rVV10": -0.92, "HSE06-D3(BJ)": -0.83, "rev-vdW-DF2": -0.83, "RPBE": -0.94}, {"member": "amorphous Si₃N₄ with 4.3 NH₂ and 4.3 NH per nm²; site 2; (*N)₂(*NH)Si(NH₂); bond to NH₂", "note": "Its own record lists a doubt.", "r²SCAN+rVV10": -1.01, "HSE06-D3(BJ)": -0.89, "rev-vdW-DF2": -0.92, "RPBE": -1.11}, {"member": "amorphous Si₃N₄ with 4.3 NH₂ and 4.3 NH per nm²; site 3; (*N)₃Si(NH₂); bond to NH₂", "note": "Its own record lists a doubt. In its adsorbed complex a proton is shared or has passed to a base.", "r²SCAN+rVV10": -1.06, "HSE06-D3(BJ)": -0.95, "rev-vdW-DF2": -0.98, "RPBE": -1.18}, {"member": "α-cristobalite SiO₂(101) with 4.9 NH₂ per nm²; site 1; (*O)₃Si(NH₂); bond to NH₂", "note": "Its own record lists a doubt. It's to the lowest product found. The path's own is -0.71 eV in r²SCAN+rVV10.", "r²SCAN+rVV10": -0.85, "HSE06-D3(BJ)": -0.76, "rev-vdW-DF2": -0.75, "RPBE": -0.91}, {"member": "β-Si₃N₄(10-10) with 4.5 NH₂ and 4.5 NH per nm²; site 1; (*N)₃Si(NH₂); bond to NH₂", "note": "Its own record lists a doubt. In its adsorbed state a proton is shared or has passed to a base.", "r²SCAN+rVV10": -1.13, "CCSD(T) on a cluster": -1.05, "HSE06-D3(BJ)": -1.01, "rev-vdW-DF2": -1.04, "RPBE": -1.2, "ωB97M-V on a cluster": -1.06}], "agreement": {"margin": 0.03, "all methods but CCSD(T) on a cluster and RPBE and ωB97M-V on a cluster": {"on_each_member's_sign": {"agree": 6, "disagree": 0}, "on_each_pair's_order": {"agree": 14, "disagree": 0, "too_close_to_tell": 1}}, "all methods": {"on_each_member's_sign": {"agree": 6, "disagree": 0}, "on_each_pair's_order": {"agree": 11, "disagree": 0, "too_close_to_tell": 4}}, "HSE06-D3(BJ) against r²SCAN+rVV10": {"on_each_member's_sign": {"agree": 6, "disagree": 0}, "on_each_pair's_order": {"agree": 14, "disagree": 0, "too_close_to_tell": 1}, "mean_difference": 0.105, "mean_absolute_difference_as_percent_of_the_mean_size": 10.8, "mean_absolute_difference_in_changes_between_members_as_percent_of_their_mean_size": 11.5}, "rev-vdW-DF2 against r²SCAN+rVV10": {"on_each_member's_sign": {"agree": 6, "disagree": 0}, "on_each_pair's_order": {"agree": 14, "disagree": 0, "too_close_to_tell": 1}, "mean_difference": 0.0833, "mean_absolute_difference_as_percent_of_the_mean_size": 8.6, "mean_absolute_difference_in_changes_between_members_as_percent_of_their_mean_size": 12.9}, "RPBE against r²SCAN+rVV10": {"on_each_member's_sign": {"agree": 6, "disagree": 0}, "on_each_pair's_order": {"agree": 11, "disagree": 0, "too_close_to_tell": 4}, "mean_difference": -0.0733, "mean_absolute_difference_as_percent_of_the_mean_size": 7.6, "mean_absolute_difference_in_changes_between_members_as_percent_of_their_mean_size": 28.6}, "CCSD(T) on a cluster against r²SCAN+rVV10": {"on_each_member's_sign": {"agree": 2, "disagree": 0}, "on_each_pair's_order": {"agree": 1, "disagree": 0}, "mean_difference": 0.065, "mean_absolute_difference_as_percent_of_the_mean_size": 6.6, "mean_absolute_difference_in_changes_between_members_as_percent_of_their_mean_size": 10.3}, "ωB97M-V on a cluster against r²SCAN+rVV10": {"on_each_member's_sign": {"agree": 2, "disagree": 0}, "on_each_pair's_order": {"agree": 1, "disagree": 0}, "mean_difference": 0.05, "mean_absolute_difference_as_percent_of_the_mean_size": 5.1, "mean_absolute_difference_in_changes_between_members_as_percent_of_their_mean_size": 13.8}}}]}